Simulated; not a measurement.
{"material": "amorphous Ge₃₂Se₄₄S₂₄", "family": "infrared chalcogenide glasses", "design": {"base": "Se", "second": "Ge", "second_percent": 32, "third": "S", "third_percent": 24, "fourth": null, "fourth_percent": 0}, "nominal_atomic_percent": {"Ge": 32.0, "S": 24.0, "Se": 44.0}, "method": "One cell of this glass, which learned potentials quenched from the melt and DFT then relaxed. One cell's values scatter about the glass's. The melts were cooled under a load, which was chosen to bring six trial glasses near their measured densities. So fast a quench leaves more disorder than a real glass has, and the composition may really crystallise or unmix. VASP then calculated the cells in r²SCAN+rVV10 at one k-point, without spin. A cell counts as relaxed if no force is over 0.15 eV/Å. A learned potential proposes how the ions follow a strain or a field, and directions in which it slides are pinned. That can leave one cell's modulus a fifth too high. The moduli are Voigt's averages, an upper bound. Neighbours are counted within 0.4 Å of the sum of their covalent radii but not across four-membered rings, and their means are over the atoms. The mean bond length averages each kind of bond's median. The formation energy is from the elements' crystals and molecules, whose runs had their own cutoff and k-meshes, with no correction. The electrons' responses are plain r²SCAN's. The spectrum is of independent electrons on a finer mesh, with the empty bands raised by HSE06's shift. Tauc's line is fitted where α is 100,000 to 400,000 per cm. The index is at 1550 nm, from that spectrum alone. The index leaves out the defects' absorption, below the Tauc gap or under 0.25 eV in r²SCAN. A nearly gapless cell's index can be a fifth from the others'.", "check_against_measurements": {"summary": "Against measurements on chalcogenide films and glasses, this method's mean error, and its root-mean-square error in a change, were: density 3% low and 4% (32 cases, and 1 with no value); Young's modulus 14% low and 20% (32 cases); index 7% high and 11% (18 cases); dielectric constant κ 4% high and 24% (8 cases, and 2 with no value); Tauc gap 22% low and 29% (27 cases). Over amorphous materials of all sorts, they were 1% high and 2% for 50 bond lengths, and 1% high and 13% for 53 coordination numbers. Between like materials the Tauc gap did no better than predicting no change. There were too few cases to judge dielectric constant κ. No formation energy or thermal conductivity was compared.", "properties": {"density": {"bar": "met", "least_change_taken_as_resolved": "10%"}, "Young's modulus": {"bar": "missed, with an error in a change of 20%, against a bar of 13% and 44% for predicting no change", "least_change_taken_as_resolved": "22%"}, "refractive index": {"bar": "missed, with an error in a change of 11%, against a bar of 3.5% and 22% for predicting no change", "least_change_taken_as_resolved": "13%"}, "mean bond length": {"bar": "missed, with an error in a change of 2.7% among films, against a bar of 2% and 22% for predicting no change", "least_change_taken_as_resolved": "4%"}, "mean coordination number": {"bar": "missed, with an error in a change of 13% (15% among films), against a bar of 10% and 69% for predicting no change", "least_change_taken_as_resolved": "17%"}}, "failed": {"Tauc gap, between like materials": "an error in a change of 29%, against a bar of 9% and 24% for predicting no change"}}, "atoms_in_the_cell": {"Ge": 32, "S": 24, "Se": 44}, "density_g_per_cm3": 3.641, "youngs_modulus_gpa": 14.896, "mean_coordination": 2.64, "mean_bond_length_angstrom": 2.327, "formation_energy_ev_per_atom": -0.224, "static_dielectric_constant": 6.918, "refractive_index": 2.293, "tauc_gap_ev": 1.698, "bulk_modulus_gpa": 10.868, "shear_modulus_gpa": 5.857, "electronic_dielectric_constant": 5.186, "hse06_gap_between_levels_at_gamma_ev": 1.821, "failures": [], "structure_from_the_learned_potential": {"cubic_cell_side_angstrom": 14.328, "positions_angstrom": {"Ge": [[7.911, 8.325, 1.333], [9.969, 1.754, 10.324], [4.65, 5.016, 9.405], [13.327, 3.367, 7.087], [10.214, 4.242, 11.798], [1.858, 9.328, 4.534], [4.348, 11.803, 11.008], [13.95, 11.669, 5.651], [10.002, 10.892, 0.742], [2.074, 14.088, 4.059], [5.342, 14.08, 5.975], [13.277, 6.006, 11.975], [8.963, 1.544, 13.652], [8.049, 1.765, 4.534], [4.575, 9.634, 2.125], [10.64, 2.298, 6.961], [4.823, 2.485, 8.013], [7.124, 7.454, 9.009], [2.062, 7.203, 2.566], [1.234, 5.546, 13.867], [2.876, 1.801, 1.929], [5.348, 9.748, 9.328], [1.851, 4.127, 7.591], [11.079, 9.507, 6.625], [4.008, 3.28, 13.939], [13.35, 11.784, 9.165], [6.658, 11.07, 13.823], [12.514, 12.38, 14.15], [8.694, 7.073, 5.972], [8.287, 5.429, 3.434], [0.744, 12.144, 11.708], [13.301, 8.112, 8.916]], "S": [[3.796, 7.718, 1.262], [7.815, 6.11, 1.349], [8.612, 2.92, 6.334], [0.941, 10.045, 6.418], [4.063, 9.585, 11.189], [8.106, 12.078, 0.884], [11.252, 10.625, 8.803], [10.028, 8.879, 1.678], [0.274, 7.435, 13.114], [0.287, 4.928, 6.178], [6.469, 12.214, 5.477], [8.918, 9.316, 6.055], [8.785, 3.647, 10.157], [3.95, 2.973, 10.048], [9.113, 3.779, 13.66], [4.697, 11.77, 8.775], [12.376, 1.939, 5.602], [10.127, 6.136, 4.525], [2.768, 5.922, 8.589], [11.426, 4.115, 7.953], [8.863, 6.396, 8.103], [9.073, 0.338, 11.762], [5.831, 1.405, 4.536], [2.129, 2.048, 14.171]], "Se": [[6.257, 4.314, 7.844], [10.438, 0.442, 8.44], [11.923, 2.693, 11.276], [0.419, 11.598, 13.983], [6.702, 6.258, 4.97], [10.932, 6.485, 12.223], [3.641, 10.781, 3.99], [0.482, 2.549, 8.741], [5.893, 0.422, 8.188], [4.575, 3.435, 1.907], [11.729, 11.092, 5.05], [13.76, 5.887, 9.695], [14.025, 3.996, 12.997], [13.86, 13.24, 7.4], [1.243, 1.963, 3.625], [0.216, 12.658, 3.615], [10.587, 0.819, 0.938], [12.497, 0.436, 13.988], [7.643, 9.557, 9.951], [5.344, 8.18, 7.568], [4.474, 11.224, 0.362], [7.319, 8.825, 13.418], [9.32, 14.116, 4.195], [8.411, 3.172, 2.676], [3.437, 5.36, 12.953], [11.24, 8.849, 10.149], [2.731, 7.15, 4.841], [6.487, 12.42, 11.875], [3.575, 13.89, 2.266], [3.014, 13.565, 6.167], [5.643, 2.038, 12.683], [5.978, 6.358, 10.832], [0.481, 8.979, 2.657], [6.797, 1.012, 0.152], [11.728, 11.903, 1.987], [10.938, 11.111, 12.908], [12.249, 7.531, 6.733], [1.066, 5.208, 1.871], [6.721, 9.411, 3.043], [13.167, 13.378, 10.906], [0.645, 10.327, 10.074], [3.32, 2.894, 6.236], [8.438, 13.007, 6.073], [2.768, 13.422, 11.652]]}}, "structure_relaxed_by_dft": {"cubic_cell_side_angstrom": 14.415, "positions_angstrom": {"Ge": [[7.871, 8.38, 1.353], [10.073, 1.776, 10.432], [4.741, 5.027, 9.442], [13.448, 3.347, 7.196], [10.329, 4.29, 11.881], [1.847, 9.38, 4.542], [4.323, 11.811, 11.083], [14.037, 11.736, 5.715], [9.992, 10.934, 0.741], [2.089, 14.213, 4.112], [5.387, 14.174, 6.015], [13.461, 6.041, 11.936], [9.039, 1.623, 13.762], [8.113, 1.775, 4.561], [4.538, 9.731, 2.106], [10.745, 2.262, 7.049], [4.892, 2.485, 8.073], [7.192, 7.502, 9.036], [2.045, 7.263, 2.543], [1.335, 5.612, 13.866], [2.916, 1.849, 1.965], [5.35, 9.77, 9.386], [1.902, 4.139, 7.699], [11.174, 9.545, 6.621], [4.098, 3.345, 14.061], [13.373, 11.767, 9.271], [6.645, 11.126, 13.896], [12.489, 12.439, 14.222], [8.769, 7.143, 6.017], [8.3, 5.498, 3.48], [0.706, 12.141, 11.827], [13.361, 8.226, 8.911]], "S": [[3.754, 7.821, 1.213], [7.76, 6.157, 1.396], [8.715, 2.885, 6.382], [0.973, 10.107, 6.445], [4.053, 9.587, 11.256], [8.103, 12.149, 0.851], [11.299, 10.656, 8.812], [9.992, 8.932, 1.717], [0.368, 7.486, 13.077], [0.324, 4.914, 6.276], [6.522, 12.306, 5.503], [9.003, 9.391, 6.08], [8.916, 3.687, 10.215], [4.021, 2.987, 10.112], [9.143, 3.864, 13.716], [4.665, 11.799, 8.843], [12.511, 1.876, 5.733], [10.166, 6.178, 4.553], [2.829, 5.942, 8.678], [11.521, 4.095, 8.036], [8.929, 6.418, 8.141], [9.125, 0.393, 11.886], [5.883, 1.408, 4.57], [2.223, 2.097, 14.263]], "Se": [[6.36, 4.295, 7.893], [10.489, 0.423, 8.56], [12.019, 2.7, 11.417], [0.326, 11.675, 14.118], [6.745, 6.401, 5.018], [11.11, 6.512, 12.294], [3.601, 10.871, 3.977], [0.539, 2.554, 8.854], [5.949, 0.407, 8.23], [4.628, 3.49, 1.951], [11.833, 11.149, 5.059], [13.842, 5.968, 9.647], [14.296, 4.028, 12.909], [13.932, 13.238, 7.525], [1.263, 2.002, 3.65], [0.195, 12.813, 3.71], [10.736, 0.998, 0.938], [12.538, 0.403, 14.018], [7.661, 9.602, 10.012], [5.403, 8.22, 7.594], [4.459, 11.31, 0.332], [7.3, 8.867, 13.512], [9.34, 14.206, 4.122], [8.369, 3.226, 2.719], [3.571, 5.423, 13.036], [11.257, 8.866, 10.151], [2.731, 7.191, 4.82], [6.484, 12.439, 11.922], [3.586, 14.011, 2.309], [3.048, 13.667, 6.206], [5.734, 2.108, 12.802], [6.036, 6.412, 10.861], [0.439, 9.026, 2.684], [6.864, 1.037, 0.16], [11.674, 12.026, 1.981], [10.952, 11.092, 12.989], [12.291, 7.546, 6.722], [1.071, 5.275, 1.783], [6.679, 9.509, 3.039], [13.233, 13.403, 10.992], [0.526, 10.28, 10.223], [3.357, 2.915, 6.313], [8.505, 13.097, 6.034], [2.759, 13.403, 11.82]]}}, "run_times": ["melt and quench on a learned NEP in LAMMPS, and an anneal on PET-MAD-S 1.6, 6 runs (100 atoms): 1,311 to 1,433 s each on 4 vCPUs (AMD EPYC).", "r²SCAN+rVV10 relaxation in VASP, 6 runs (100 atoms): 354 to 2,252 s each on 16 vCPUs (AMD EPYC).", "r²SCAN response to a field in VASP, 4 runs (100 atoms): 1,121 to 2,843 s each on 16 vCPUs (AMD EPYC, Intel Xeon).", "r²SCAN+rVV10 force constants in VASP, 4 runs (100 atoms): 623 to 1,153 s each on 16 vCPUs (AMD EPYC).", "r²SCAN+rVV10 elastic constants in VASP, 6 runs (100 atoms): 820 to 1,438 s each on 16 vCPUs (AMD EPYC, Intel Xeon).", "HSE06 levels in VASP, 4 runs (100 atoms): 176 to 240 s each on 16 vCPUs (AMD EPYC, Intel Xeon).", "r²SCAN optical spectrum in VASP, 4 runs (100 atoms): 501 to 1,292 s each on 16 vCPUs (AMD EPYC, Intel Xeon)."]}